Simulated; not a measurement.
{"material": "GaN with B on 4.17% of the cation sites, as a (0001) film at +2% biaxial strain", "series": ["GaN with 2 B on cation sites, in a cell of 48 formula units, as a film: the strain changes", "GaN with n B on cation sites, in a cell of 48 formula units, as a film at +2% strain: the number n changes"], "method": "Plane-wave PAW DFT in our DFT code, with static nuclei, in a neutral periodic cell of 48 formula units, Ga46B2N48. Structures were searched with the learned potential PET-MAD, which also proposed the steps, and relaxed on r²SCAN+rVV10's forces at the k-point (¼, ¼, ¼). Values in r²SCAN, PBEsol and LDA are each relaxed again in that functional, on its own lattice, and HSE06's are single points on the r²SCAN+rVV10 structures. Energies, gaps and charges are taken on four k-points that include Γ, after a search for lower electronic states, which also tries spin in the main method, and in the others if the gap is narrow. A gap is between the last filled and the first empty level there, a defect's included. The smooth cutoff is centred at 570 eV, or 510 eV in HSE06. The film is a bulk cell with no surfaces, whose plane is held at this strain from the same composition's stress-free wurtzite phase (positive is tensile). Its height is free. The cations are in one fixed quasi-random arrangement. Coordinations are Hoppe's effective ones, with their weighted bond lengths. The layered structure is the wurtzite's own cell, relaxed with each column's mean buckling held at zero, so it needn't be a minimum. Two cells' levels are lined up by the mean electrostatic potential at their N atoms. There is no vibrational, surface or interface energy.", "known_errors": ["The checks against measurements give mean differences, for r²SCAN+rVV10 unless another method is named. Our marks were set beforehand. A value's is in brackets, and changes between compositions or stresses have to be within 50% of their size, with 80% going the right way.", "The lattice constant a, against AlScN and GaScN films: 0.8% off on 13 values (mark 1%); the changes are 31% off; 9 of 9 go the right way. This met our marks.", "The ratio c/a, against AlScN, AlBN, GaScN and ZnMgO films: 0.9% off on 20 values (mark 1.5%); the changes are 33% off; 12 of 12 go the right way. This met our marks.", "The HSE06 gap, against AlScN, AlBN, AlYN and ZnMgO films: 12% off on 13 values (mark 10%); the changes are 39% off; 7 of 8 go the right way. This missed our marks.", "The dopant's share past which rock salt is lower than wurtzite, against where it first appears in films: 33% off on 4 values (mark 25%). This missed our marks. It's 49% against 35 to 40% in AlScN, 37% against 58% in ZnMgO, and 19% against 30% in AlCrN.", "Other dopants weren't checked, nor the effects of vacancies or strain.", "VASP's r²SCAN+rVV10 differs by 1% on 7 energies (of 339 meV per formula unit on average).", "In undoped crystals, on 33 energies (of 350 meV per formula unit on average), the differences from the RPA are 3% for r²SCAN+rVV10, 5% for r²SCAN, 9% for PBEsol, 6% for LDA and 4% for HSE06.", "A doped cell's stress-free phases are searched twice, the second time harder. So a lower form may remain.", "Another quasi-random arrangement of the dopants changed 36 energies between phases by 5% on average, and 27 meV per formula unit at most."], "energy_over_the_wurtzite_phase_meV_per_formula_unit": {"layered hexagonal (held flat)": {"r²SCAN+rVV10": 456.8, "r²SCAN": 452.8, "PBEsol": 438.8, "LDA": 460.7, "HSE06": 457.8, "methods_agree_on_the_sign": "yes"}}, "lowest_of_these": {"r²SCAN+rVV10": "wurtzite", "r²SCAN": "wurtzite", "PBEsol": "wurtzite", "LDA": "wurtzite", "HSE06": "wurtzite"}, "changes": {"from": "GaN with B on 4.17% of the cation sites, as a (0001) film at 0% biaxial strain", "the layered hexagonal (held flat) phase's energy over the wurtzite phase's, in meV per formula unit": {"r²SCAN+rVV10": -82.1, "r²SCAN": -73.3, "PBEsol": -78.3, "LDA": -85.2, "HSE06": -74.8, "methods_agree_on_the_sign": "yes"}, "the wurtzite phase's gap, in eV": {"r²SCAN+rVV10": -0.23, "r²SCAN": -0.23, "PBEsol": -0.21, "LDA": -0.2, "HSE06": -0.24, "methods_agree_on_the_sign": "yes"}, "the wurtzite phase's last filled and first empty levels, in eV": {"HSE06": [0.06, -0.18]}}, "phases": {"wurtzite": {"search": "PET-MAD relaxed 17 starts, of which 17 kept this phase, and r²SCAN+rVV10 refined 1.", "r²SCAN+rVV10": {"a_A": 3.214, "c_A": 5.085, "c_over_a": 1.582, "mean_u": 0.3811, "least_and_most_buckling_of_a_column_A": [0.58, 0.76], "volume_per_cation_site_A3": 22.74, "by_element": {"Ga": {"coordination": 4.0, "bond_A": 1.961, "bader_charge_e": 1.66}, "B": {"coordination": 4.0, "bond_A": 1.673, "bader_charge_e": 2.18}, "N": {"coordination": 3.8, "bond_A": 1.935, "bader_charge_e": -1.68}}, "mean_stress_in_the_plane_GPa": 8.5}, "r²SCAN": {"a_A": 3.221, "c_A": 5.096}, "PBEsol": {"a_A": 3.219, "c_A": 5.095}, "LDA": {"a_A": 3.189, "c_A": 5.051}, "gap_eV": {"r²SCAN+rVV10": 2.24, "r²SCAN": 2.24, "PBEsol": 1.78, "LDA": 2.03, "HSE06": 3.13}}, "layered hexagonal (held flat)": {"r²SCAN+rVV10": {"a_A": 3.214, "c_A": 4.949, "c_over_a": 1.54, "mean_u": 0.5, "least_and_most_buckling_of_a_column_A": [0.0, 0.0], "volume_per_cation_site_A3": 22.13, "by_element": {"Ga": {"coordination": 3.3, "bond_A": 1.89, "bader_charge_e": 1.7}, "B": {"coordination": 3.0, "bond_A": 1.507, "bader_charge_e": 2.27}, "N": {"coordination": 3.0, "bond_A": 1.843, "bader_charge_e": -1.72}}, "mean_stress_in_the_plane_GPa": -5.4}, "r²SCAN": {"a_A": 3.221, "c_A": 5.0}, "PBEsol": {"a_A": 3.219, "c_A": 4.963}, "LDA": {"a_A": 3.189, "c_A": 4.909}, "gap_eV": {"r²SCAN+rVV10": 2.26, "r²SCAN": 2.22, "PBEsol": 1.78, "LDA": 2.06, "HSE06": 3.11}, "last_filled_and_first_empty_levels'_shifts_from_the_wurtzite_phase_eV": {"HSE06": [0.16, 0.15]}}}, "r²SCAN+rVV10_structure_of_the_wurtzite_phase": {"cell_A": [[9.641, 0.0, 0.0], [0.0, 11.133, 0.0], [0.0, 0.0, 10.169]], "fractional_positions": {"Ga": "0.0005 0.9982 0.0003; 0.1684 0.2477 0.0002; 0.9977 0.1661 0.2495; 0.1674 0.4144 0.2506; 0.0044 0.0007 0.4998; 0.1690 0.2424 0.5000; 0.9992 0.1665 0.7510; 0.1669 0.4155 0.7501; 0.0005 0.5003 0.0001; 0.1672 0.7521 0.0001; 0.9958 0.6665 0.2504; 0.1717 0.9188 0.2556; 0.0026 0.5004 0.5005; 0.1721 0.7549 0.5000; 0.9993 0.6680 0.7499; 0.1694 0.9183 0.7429; 0.3345 0.9988 0.9978; 0.4991 0.2498 0.0002; 0.3356 0.1604 0.2551; 0.5014 0.4220 0.2506; 0.4979 0.2441 0.5001; 0.3339 0.1634 0.7436; 0.5014 0.4172 0.7499; 0.3334 0.5000 0.9997; 0.5045 0.7494 0.0051; 0.3385 0.6655 0.2496; 0.5002 0.9145 0.2555; 0.3333 0.4987 0.5009; 0.4974 0.7536 0.4932; 0.3349 0.6673 0.7504; 0.4977 0.9163 0.7425; 0.6652 0.9991 0.9994; 0.8325 0.2516 0.0005; 0.6665 0.1678 0.2499; 0.8309 0.4244 0.2506; 0.6614 0.0014 0.5004; 0.8332 0.2517 0.5002; 0.6668 0.1667 0.7506; 0.8317 0.4188 0.7498; 0.6660 0.5057 0.0060; 0.8284 0.7473 0.0057; 0.8280 0.9116 0.2505; 0.6644 0.5032 0.4933; 0.8308 0.7489 0.4934; 0.6661 0.6672 0.7477; 0.8329 0.9148 0.7496", "B": "0.3340 0.9999 0.5029; 0.6653 0.6681 0.2541", "N": "0.9988 0.9957 0.1931; 0.1690 0.2460 0.1927; 0.9986 0.1665 0.4402; 0.1685 0.4118 0.4419; 0.9991 0.9998 0.6906; 0.1665 0.2486 0.6907; 0.9991 0.1662 0.9426; 0.1668 0.4153 0.9415; 0.0017 0.5001 0.1912; 0.1674 0.7518 0.1927; 0.0034 0.6696 0.4410; 0.1900 0.9286 0.4491; 0.0006 0.5005 0.6918; 0.1675 0.7499 0.6910; 0.9986 0.6683 0.9430; 0.1680 0.9179 0.9356; 0.3367 0.9965 0.1870; 0.4993 0.2523 0.1927; 0.3340 0.1419 0.4489; 0.4980 0.4129 0.4410; 0.3341 0.9996 0.6645; 0.5004 0.2501 0.6908; 0.3342 0.1646 0.9362; 0.5022 0.4176 0.9427; 0.3326 0.4997 0.1904; 0.5227 0.7406 0.2002; 0.3330 0.6652 0.4399; 0.4774 0.9282 0.4483; 0.3335 0.5000 0.6923; 0.5009 0.7492 0.6848; 0.3353 0.6680 0.9431; 0.4993 0.9148 0.9364; 0.6646 0.0000 0.1919; 0.8314 0.2549 0.1916; 0.6673 0.1671 0.4407; 0.8337 0.4193 0.4411; 0.6668 0.0000 0.6911; 0.8332 0.2513 0.6918; 0.6665 0.1664 0.9418; 0.8309 0.4192 0.9425; 0.6655 0.5248 0.2001; 0.8099 0.7380 0.1995; 0.6636 0.6696 0.4152; 0.8324 0.9174 0.4411; 0.6660 0.5019 0.6856; 0.8321 0.7490 0.6858; 0.6659 0.6672 0.9369; 0.8328 0.9142 0.9427"}}, "run_times": ["one phase's search with PET-MAD, and its r²SCAN+rVV10 relaxations in our DFT code (96 atoms): 129 s on 4 vCPUs (AMD EPYC).", "one phase's search with PET-MAD, and its r²SCAN+rVV10 relaxations in our DFT code (96 atoms): 105 s on 8 vCPUs (AMD EPYC).", "one phase's r²SCAN+rVV10 relaxations in our DFT code as a clamped film, with starts and steps from PET-MAD (96 atoms): 98 s on 8 vCPUs (Intel Xeon).", "one route's r²SCAN+rVV10 relaxations and elastic bands in our DFT code, with starts and steps from PET-MAD (96 atoms): 494 s on 8 vCPUs (AMD EPYC).", "r²SCAN+rVV10 single points in our DFT code, with a search for lower electronic states and Bader charges (96 atoms): 589 s on 8 vCPUs (Intel Xeon).", "the phases, bands and saddle relaxed again in r²SCAN, in our DFT code, with steps from PET-MAD (96 atoms): 530 s on 8 vCPUs (AMD EPYC).", "r²SCAN single points in our DFT code, with a search for lower electronic states (96 atoms): 252 s on 8 vCPUs (Intel Xeon).", "the phases, bands and saddle relaxed again in PBEsol, in our DFT code, with steps from PET-MAD (96 atoms): 342 s on 8 vCPUs (AMD EPYC).", "PBEsol single points in our DFT code, with a search for lower electronic states (96 atoms): 108 s on 8 vCPUs (Intel Xeon).", "the phases, bands and saddle relaxed again in LDA, in our DFT code, with steps from PET-MAD (96 atoms): 349 s on 8 vCPUs (AMD EPYC).", "LDA single points in our DFT code, with a search for lower electronic states (96 atoms): 58 s on 8 vCPUs (AMD EPYC).", "HSE06 single points in our DFT code, with a search for lower electronic states (96 atoms): 28 s on one H100."]}